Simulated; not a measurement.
{"formula": "RbEuO2", "space_group": "R-3m", "property": "Bader charges", "method": {"name": "r²SCAN, with Bader's analysis of the density", "program": "our DFT code", "known_error": "In our tests on over 100 crystals, our DFT code's and VASP's mean charges of an element differed by 0.01 e in the median, and by about 0.3 e at most, in perchlorates, where our DFT code's match a calculation with all the electrons."}, "notes": ["A Bader charge is not an oxidation state: in a salt it's usually smaller, and in an alloy it also counts how the atoms share the space.", "Our own script averages the atoms' charges, and gives any maximum of the density on a bond between two like atoms of a non-metal or metalloid to those atoms.", "The remaining notes are on the crystal's structure and ground state.", "r²SCAN puts Eu's filled 4f levels too high, which narrows the gap of a compound of divalent Eu or closes it, and its volume can be 5% too small. It also binds trivalent Eu too weakly, by about 0.6 eV for each Eu atom beyond its usual error, in our test against measurement.", "Beside the open 4f shell of trivalent Ce, Eu or Yb, the gap in r²SCAN usually opens at the 4f levels, and was 4 to 8 times too narrow in our tests on five oxides.", "r²SCAN can choose the wrong magnetic order, or give one to a crystal that really has none."], "caution": "The crystal's structure or ground state is in some doubt; see the notes after the results.", "values": {"mean_charges_e": {"Rb": 0.81, "Eu": 1.98, "O": -1.39}, "mean_basin_volumes_Å3": {"Rb": 23.9, "Eu": 15.8, "O": 16.1}}, "structure": {"cell": {"a": 3.581, "c": 19.412}, "sites": [["Rb", "3a", 0, 0, 0], ["Eu", "3b", 0, 0, 0.5], ["O", "6c", 0, 0, 0.2258]], "relaxed_in": "r²SCAN", "starting_structure": "a measured one from the Crystallography Open Database"}, "ground_state": {"method": "r²SCAN", "program": "our DFT code", "energy_above_hull_meV_per_atom": 0, "magnetic_order": "ferromagnetic", "kind_of_order_is_decided_in_this_method": false}, "notes_on_the_results": {"notes": ["The remaining notes are on the crystal's structure and ground state.", "Its Eu has a moment of about 6 μB, which marks it as trivalent, or nearly so. The real trivalent ion has no moment in its ground state, since its orbital moment, which is left out here, cancels its spin. r²SCAN also puts its one empty majority-spin 4f level at or just above the Fermi level, which closes any real gap or makes it far too narrow.", "The magnetic order is undecided, since the lowest states are too close to rank with confidence."]}, "run_times": {"this_property": ["Our DFT code, r²SCAN single point with Bader charges (4 atoms, 578 k-points, spin-polarised): 19 s on 4 vCPUs (AMD EPYC)."]}}